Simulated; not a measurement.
{"formula": "TiP", "space_group": "P6_3/mmc", "property": "vacancy", "of": {"defect": "Ti vacancy", "charge": 0}, "method": {"name": "r²SCAN supercell, relaxed in a fixed cell", "program": "dft", "known_error": "In 25 pure metals the vacancy's energy was 0.3 eV from the measured one on average and up to 1.1 eV off; no alloy or metallic compound was checked, and of magnetic compounds only two oxides, whose O vacancies were 0.3 and 0.9 eV too high."}, "notes": ["It is in a supercell of 56 atoms that repeats every 9.3 Å.", "In the compound the chemical potential of Ti is at most its element's, and wherever it is lower, the vacancy costs less by as much."], "caution": "The crystal's structure or ground state is in some doubt; see the notes after the results.", "structure": {"cell": {"a": 3.498, "c": 11.677}, "sites": [["Ti", "4f", "1/3", "2/3", 0.6165], ["P", "2a", 0, 0, 0], ["P", "2c", "1/3", "2/3", 0.25]], "relaxed_in": "r²SCAN", "starting_structure": "a calculated one from the Materials Project"}, "values": {"formation_energy_with_its_atom_put_in_its_element_eV": 3.58, "the_same_with_no_atom_moved_eV": 3.73, "element_as": "ω-Ti (space group P6/mmm, lower in r²SCAN than its usual form)", "change_of_net_moment_muB": 0.0}, "ground_state": {"method": "r²SCAN", "program": "dft", "energy_above_hull_meV_per_atom": 0, "magnetic_order": "none"}, "notes_on_the_results": {"notes": ["Relaxing moves the nearest atoms: 6 P by 0.05 Å inwards on average.", "A learned potential (PET-OMat) gave DFT its first guess, and found no other low minimum by pushing the atoms around this vacancy.", "The remaining notes are on the crystal's structure and ground state.", "Learned potentials relaxed some other structures of this formula and put them higher, and DFT didn't calculate them, so one may still be lower."]}, "run_times": {"this_property": ["The learned potential PET-OMat, relaxations of a supercell with a vacancy (55 atoms, 1 defect position): 31 s on 16 vCPUs (AMD EPYC).", "r²SCAN relaxation in a fixed cell, 2 runs (3×3×3 k-mesh, 4 steps): 26 s (56 atoms) and 33 s (55 atoms) on 16 vCPUs (AMD EPYC).", "r²SCAN single point, 4 runs (55 atoms): from 19 s (3×3×3 k-mesh) to 1.7 min (245 k-points) on 16 vCPUs (AMD EPYC), summing to 3.3 min.", "r²SCAN single point, 2 runs (8 atoms): 5 s (189 k-points) and 16 s (1,715 k-points) on 4 vCPUs (AMD EPYC).", "Together these used 78 vCPU-minutes.", "Its runs, timed or not, include those on the perfect crystal, but not any shared ones behind its element's energy."]}}